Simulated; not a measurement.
{"formula": "Ca6Ir2Ag", "space_group": "Immm", "property": "plasma frequency and Fermi velocity", "method": {"name": "r²SCAN", "program": "The DFT code and BoltzTraP2 26.3.1", "known_error": "In our tests on 28 metals, its plasma frequencies missed the measured ones by 13% in the median and were mostly too high, most of all in the magnets Fe and FeSn, at 1.7 and 2.6 times the measured."}, "notes": ["BoltzTraP2 interpolated the bands from 512 irreducible k-points. The sums over the Fermi surface are at 300 K, without spin–orbit coupling. The plasma frequency is Drude's, unscreened. All electrons are taken to have one mean free path λ, which isn't calculated. Correlations that make electrons heavier are left out."], "values": {"plasma_frequency_eV": 2.22, "rms_fermi_velocity_1e5_m_per_s": 3.21, "resistivity_times_mean_free_path_1e-16_ohm_m2": 34.2, "lowest_plasma_frequency_eV": 2.14, "highest_plasma_frequency_eV": 2.29, "resistivity_times_mean_free_path_along_best_axis_1e-16_ohm_m2": 31.6, "resistivity_times_mean_free_path_along_worst_axis_1e-16_ohm_m2": 36.5}, "structure": {"cell": {"a": 9.592, "b": 9.629, "c": 10.792}, "sites": [["Ca", "8l", 0, 0.1724, 0.1585], ["Ca", "8m", 0.297, 0, 0.2466], ["Ca", "8n", 0.3217, 0.2841, 0], ["Ir", "4e", 0.1981, 0, 0], ["Ir", "4i", 0, 0, 0.3803], ["Ag", "2b", 0, 0.5, 0.5], ["Ag", "2d", 0.5, 0, 0.5]], "relaxed_in": "r²SCAN", "starting_structure": "a calculated one from the Alexandria database"}, "ground_state": {"method": "r²SCAN", "program": "dft", "energy_above_hull_meV_per_atom": 24, "magnetic_order": "none"}, "notes_on_the_results": {"notes": ["The plasma frequency is 2.29 eV along a, 2.23 along b and 2.14 along c, with a root mean square of 2.22. On their own k-mesh, these sums have 0.51 states per eV and atom at the Fermi level.", "The resistivity times λ is 31.6 × 10⁻¹⁶ Ω m² along a, 34.9 along b and 36.5 along c, with a harmonic mean of 34.2."]}, "run_times": {"this_property": ["r²SCAN single point with band energies, 7 runs (18 atoms, 96 k-points): from 18 s (bands at 38 k-points) to 71 s (bands at 320 k-points) on 16 vCPUs (AMD EPYC), summing to 4.9 min.", "BoltzTraP2, band interpolation and Boltzmann transport, 4 runs (18 atoms): from 2 s (8 bands, 38 irreducible k-points) to 5 s (8 bands, 512 irreducible k-points) on 4 vCPUs (Intel Xeon), summing to 13 s.", "Together these used 80 vCPU-minutes."]}}